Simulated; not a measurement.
{"formula": "ScRh4ZnGa2", "space_group": "P4/mmm", "property": "relaxed structure and formation energy", "method": {"name": "r²SCAN", "program": "dft", "known_error": "On alloys and other crystals with few anions or none in our tests, it missed measured formation enthalpies by 0.05 eV per atom and volumes by 1.5% on average. Its competing phases and elements may have used one too. Put on one zero, their energies agreed within 0.13 meV per atom in nine of ten, but about one magnetic run in fifty ended in another state."}, "notes": ["A learned potential took the relaxation's first steps, and DFT finished it. No distortion of lower symmetry was looked for, except any that an order of spins or orbitals brings, so the crystal may be unstable against one.", "The hull is built from a list of measured and predicted phases of these elements, in the same method. Most of those were relaxed by a learned potential and then loosely by DFT, which in a few left the potential's cell as it was.", "In our tests the cohesive energies of 22 transition metals missed by 0.4 eV per atom on average, and a compound carries its elements' errors in proportion.", "The states at the Fermi level are averaged over about 0.1 eV.", "A label such as Ga1 counts that element's sites, in the structure's order.", "Our list of phases has no other structure of this formula, so none was compared."], "values": {"formation_energy_eV_per_atom": -0.871, "energy_above_hull_meV_per_atom": 0, "cohesive_energy_eV_per_atom": 4.99, "band_gap_eV": 0.0, "states_at_fermi_level_per_eV_per_atom": 0.19, "unenhanced_sommerfeld_coefficient_mJ_per_K2_per_mol_of_atoms": 0.44, "density_g_per_cm3": 9.78, "volume_Å3_per_atom": 14.03, "magnetic_order": "none", "dimensions_of_bonding": 3, "is_polar": false, "nearest_neighbours_Å": {"Rh–Ga": 2.6, "Rh–Zn": 2.6, "Sc–Rh": 2.67}, "neighbours": {"Sc": "8 Rh at 2.67 Å and 6 Ga (4 at 3.03 and 2 at 3.05 Å)", "Rh": "2 Zn at 2.60 Å, 4 Ga (2 at 2.60 and 2 at 2.67 Å), 2 Sc at 2.67 Å and 5 Rh (1 at 2.94 and 4 at 3.03 Å)", "Zn": "8 Rh at 2.60 Å and 6 Ga (4 at 3.03 and 2 at 3.05 Å)", "Ga1": "8 Rh at 2.60 Å, 4 Zn at 3.03 Å and 2 Sc at 3.05 Å", "Ga2": "8 Rh at 2.67 Å, 4 Sc at 3.03 Å and 2 Zn at 3.05 Å"}, "lowest_mixture_of_other_formulas": [{"formula": "ScRh2Ga", "space_group": "Fm-3m", "share_of_atoms": 0.5, "formation_energy_eV_per_atom": -1.038, "structure_is_from": "the Materials Project"}, {"formula": "Rh2ZnGa", "space_group": "Fm-3m", "share_of_atoms": 0.5, "formation_energy_eV_per_atom": -0.676, "structure_is_from": "the Materials Project"}], "energy_above_that_mixture_meV_per_atom": -14}, "structure": {"cell": {"a": 4.289, "c": 6.102}, "sites": [["Sc", "1a", 0, 0, 0], ["Rh", "4i", 0, 0.5, 0.2595], ["Zn", "1d", 0.5, 0.5, 0.5], ["Ga", "1b", 0, 0, 0.5], ["Ga", "1c", 0.5, 0.5, 0]], "relaxed_in": "r²SCAN", "before_relaxation": {"source": "a calculated one from the Open Quantum Materials Database", "space_group": "P4/mmm", "cell": {"a": 4.33, "c": 6.167}, "sites": [["Sc", "1a", 0, 0, 0], ["Rh", "4i", 0, 0.5, 0.2593], ["Zn", "1d", 0.5, 0.5, 0.5], ["Ga", "1b", 0, 0, 0.5], ["Ga", "1c", 0.5, 0.5, 0]]}}, "notes_on_the_results": {"notes": ["The formation energy is relative to hcp Sc (ferromagnetic in r²SCAN, unlike the real metal; the moments lower it by about 40 meV per atom), fcc Rh, hcp Zn and α-Ga.", "The relaxed crystal is itself among the listed phases, one from OQMD.", "No lower state came from starting with parallel spins."]}, "run_times": {"relaxation_and_ground_state": ["The learned potential PET-MAD, first guess at the structure, which DFT may not use (8 atoms): 16 s on 4 vCPUs (AMD EPYC).", "r²SCAN single point, 5 runs (8 atoms): from 8 s (256 k-points, light settings) to 16 s (768 k-points) on 4 vCPUs (AMD EPYC), summing to 63 s.", "r²SCAN relaxation (8 atoms, 360 k-points, 5 steps): 16 s on 4 vCPUs (AMD EPYC).", "r²SCAN single point with band energies (8 atoms, 392 k-points, bands at 193 k-points): 15 s on 4 vCPUs (AMD EPYC).", "Together these used 7.3 vCPU-minutes."]}}